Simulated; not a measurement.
{"material": "La4C5Cl2", "space_group": "C2/m (12)", "method": "Plane-wave PAW DFT in our DFT code, on a perfect, fully ordered crystal, which may really be disordered, or stable only at another pressure or temperature. The main method, r²SCAN, relaxed it at 0 K within its space group, and searched its primitive cell for a lower electronic or magnetic state. Its Fermi surface is in r²SCAN, PBEsol, LAK (the meta-GGA of Lebeda, Aschebrock and Kümmel), HSE06 and r²SCAN with spin–orbit coupling, all from that structure and any moments, with no further search. Spin–orbit coupling is left out unless it's named. The interpolated bands were cut into sheets at a row of energies, for a thermal mean at 295 K, and Chambers's formula was summed over the electrons' semiclassical orbits on them, without magnetic breakdown. Except in any section on phonons, the scattering isn't calculated. Every state is assumed to have either the same mean free path λ or the same relaxation time, whose size then cancels from the weak-field Hall coefficient. In r²SCAN, PBEsol, LAK, HSE06 and r²SCAN with spin–orbit coupling the sheets are the program's coarser ones, since the run with the usual ones failed. The Hall tensors for assumed scattering in r²SCAN, PBEsol, LAK, HSE06 and r²SCAN with spin–orbit coupling, at 295 K, and any bands' parts of them, come instead from further runs, in which our own code summed the weak-field limit of Chambers's formula over the sheets' triangles, with no orbits. Those sheets were cut at the usual accuracy, though in LAK, HSE06 and r²SCAN with spin–orbit coupling without the program's optional refinement.", "definitions": "The Hall tensor R is that of E = (R B) × J, and is negative for electrons. Its mean is a third of its trace. The Hall density is 1/|eR|, from that mean, and counts the carriers only for a single round pocket. ρλ is the resistivity times an equal path, and its mean is that of the mean conductivity. The Hall mobility is the size of the mean R over the mean resistivity, so in an anisotropic metal it mixes directions. It's left out where the anisotropy is extreme, or puts it above the mobility for every choice of axes. The ballistic conductance is per area of the named plane. x lies along a, y in the plane of a and b, and z at right angles to both.", "tests": "Our tests, as shares of a Hall tensor's largest component (or of 0.5e-10 m³/C, if that is more), for assumed scattering: in the main method, finer meshes and sheets moved about 4,000 metals' tensors at 0 K by a median 0.3%, about one in 100 by over 10%, and the worst by 56%. Our own sum over the triangles stands in for the orbits where the usual sheets failed, where ρλ differs over tenfold between directions, or where the tensors at 0 and 295 K lie very far apart. In PBEsol, VASP with BoltzTraP2 repeated 131 cells of up to 8 atoms within a median 2.5% for equal paths and 5% for equal times, though a tenth were over about 20% off, and the worst 73%. The finer settings moved the mean transverse magnetoresistance at 100 T nm by a median 0.3% of itself and up to 20%, where it's over 0.001%. HSE06's k-mesh is twice as coarse as the others', and neither it nor the phonons' meshes were tested.", "lab_check": "Our Hall coefficients missed their lab check, which was fixed beforehand for equal paths. In 15 nonmagnetic compounds at room temperature, two of them silicides and none an aluminide, the main method's differed from the measured ones by a median 59%, with one sign wrong, and 5 of 14 elements' signs were wrong too. For equal times the compounds' differed by 57%, with no sign wrong. With the phonons' own scattering they differed by 39%, with no sign wrong, in the 14 that gave a value. Most of the measurements are of films or were read off figures, and three doubtful ones were left out. Other studies of three of our worst misses, which we looked for only afterwards, differ from those used by up to tenfold and lie nearer to ours, so these figures may overstate our errors up to twofold.", "doubts": ["Some of these results are doubtful; see the notes after them."], "with_the_phonons'_scattering": "Its phonons weren't calculated, so its stability is unchecked too.", "Hall_coefficient_at_295_K_for_assumed_scattering_1e-10_m3_C": {"r²SCAN": {"equal_mean_free_paths": {"xx": -3.74, "xz": 2.17, "yy": -5.24, "zx": 1.92, "zz": -3.88, "mean": -4.29}, "equal_relaxation_times": {"xx": -5.53, "xz": 1.11, "yy": -12.4, "zx": 0.742, "zz": -6.42, "mean": -8.13}}, "PBEsol": {"equal_mean_free_paths": {"xx": -2.4, "xz": 2.84, "yy": -6.2, "zx": 1.91, "zz": -4.14, "mean": -4.25}, "equal_relaxation_times": {"xx": -6.08, "xz": 1.31, "yy": -13.8, "zx": 0.926, "zz": -6.56, "mean": -8.82}}, "LAK": {"equal_mean_free_paths": {"xx": -4.04, "xz": 1.82, "yy": -5.19, "zx": 1.76, "zz": -3.63, "mean": -4.29}, "equal_relaxation_times": {"xx": -5.74, "xz": 0.971, "yy": -12.6, "zx": 0.733, "zz": -6.27, "mean": -8.19}}, "HSE06": {"equal_mean_free_paths": {"xx": -4.2, "xz": 2.02, "yy": -5.32, "zx": 1.64, "zz": -4.61, "mean": -4.71}, "equal_relaxation_times": {"xx": -7.29, "xz": 1.03, "yy": -14.0, "zx": 1.11, "zz": -6.48, "mean": -9.25}}, "r²SCAN with spin–orbit coupling": {"equal_mean_free_paths": {"xx": -3.86, "xz": 2.18, "yy": -5.04, "zx": 2.0, "zz": -3.72, "mean": -4.21}, "equal_relaxation_times": {"xx": -5.66, "xz": 0.975, "yy": -12.6, "zx": 0.729, "zz": -6.16, "mean": -8.12}}}, "its_mean_for_equal_paths": {"sign": "All 5 methods with a value have it negative, though they share that assumption.", "range_across_methods_1e-10_m3_C": 0.5, "as_percent_of_their_mean_size": 11.0}, "from_that_mean": {"r²SCAN": {"sign": "as of electrons", "Hall_density_1e22_per_cm3": 1.46, "Hall_density_per_atom": 0.303, "Hall_mobility_for_each_nm_of_path_cm2_V_s": 1.48}, "PBEsol": {"sign": "as of electrons", "Hall_density_1e22_per_cm3": 1.47, "Hall_density_per_atom": 0.305, "Hall_mobility_for_each_nm_of_path_cm2_V_s": 1.45}, "LAK": {"sign": "as of electrons", "Hall_density_1e22_per_cm3": 1.46, "Hall_density_per_atom": 0.303, "Hall_mobility_for_each_nm_of_path_cm2_V_s": 1.5}, "HSE06": {"sign": "as of electrons", "Hall_density_1e22_per_cm3": 1.33, "Hall_density_per_atom": 0.276, "Hall_mobility_for_each_nm_of_path_cm2_V_s": 1.55}, "r²SCAN with spin–orbit coupling": {"sign": "as of electrons", "Hall_density_1e22_per_cm3": 1.48, "Hall_density_per_atom": 0.308, "Hall_mobility_for_each_nm_of_path_cm2_V_s": 1.44}}, "by_band_in_r²SCAN_for_equal_paths": {"about": "The bands near the Fermi level, upwards in energy, but for those with next to no part. Two that a screw axis sticks together on a face of the zone count as one.", "bands": [{"percent_of_the_conductivity": 0.0, "part_of_the_mean_Hall_coefficient_1e-10_m3_C": 0.04}, {"percent_of_the_conductivity": 8.7, "part_of_the_mean_Hall_coefficient_1e-10_m3_C": 4.91}, {"percent_of_the_conductivity": 45.5, "part_of_the_mean_Hall_coefficient_1e-10_m3_C": 2.97}, {"percent_of_the_conductivity": 43.7, "part_of_the_mean_Hall_coefficient_1e-10_m3_C": -10.4}, {"percent_of_the_conductivity": 2.0, "part_of_the_mean_Hall_coefficient_1e-10_m3_C": -1.8}]}, "magnetoresistance": {"about": "The rise of the resistivity in a field, in % and to no finer than 0.001, for equal paths. It depends only on the field times the path. A mean is over fields and currents along x, y and z. These values have no lab check.", "transverse_mean": {"r²SCAN": {"100 T nm": 5.9, "1000 T nm": 100.0}, "PBEsol": {"100 T nm": 5.8, "1000 T nm": 100.0}, "LAK": {"100 T nm": 5.9, "1000 T nm": 100.0}, "HSE06": {"100 T nm": 5.8, "1000 T nm": 98.0}, "r²SCAN with spin–orbit coupling": {"100 T nm": 5.7, "1000 T nm": 100.0}}, "longitudinal_mean": {"r²SCAN": {"100 T nm": 3.0, "1000 T nm": 38.0}, "PBEsol": {"100 T nm": 2.9, "1000 T nm": 38.0}, "LAK": {"100 T nm": 3.0, "1000 T nm": 39.0}, "HSE06": {"100 T nm": 2.9, "1000 T nm": 38.0}, "r²SCAN with spin–orbit coupling": {"100 T nm": 2.8, "1000 T nm": 38.0}}, "in_r²SCAN_at_100_T_nm": {"field along x": {"current along x": 3.0, "current along y": 6.8, "current along z": 4.2}, "field along y": {"current along x": 4.1, "current along y": 2.5, "current along z": 4.0}, "field along z": {"current along x": 7.4, "current along y": 8.8, "current along z": 3.4}}}, "Fermi_surface": {"r²SCAN": {"rho_lambda_1e-16_ohm_m2": {"xx": 33.2, "xz": 9.38, "yy": 23.8, "zx": 9.38, "zz": 36.7, "mean": 28.9}, "mean_speed_1e5_m_s": 4.57, "ballistic_conductance_1e15_S_m2": {"(001)": 0.233, "(100)": 0.24, "(010)": 0.297, "(110)": 0.295, "(101)": 0.209, "(011)": 0.289, "(111)": 0.284}}, "PBEsol": {"rho_lambda_1e-16_ohm_m2": {"xx": 31.9, "xz": 8.75, "yy": 23.6, "zx": 8.75, "zz": 39.4, "mean": 29.2}, "mean_speed_1e5_m_s": 4.36, "ballistic_conductance_1e15_S_m2": {"(001)": 0.22, "(100)": 0.242, "(010)": 0.298, "(110)": 0.295, "(101)": 0.2, "(011)": 0.288, "(111)": 0.283}}, "LAK": {"rho_lambda_1e-16_ohm_m2": {"xx": 33.1, "xz": 9.48, "yy": 23.7, "zx": 9.48, "zz": 35.9, "mean": 28.6}, "mean_speed_1e5_m_s": 4.62, "ballistic_conductance_1e15_S_m2": {"(001)": 0.238, "(100)": 0.242, "(010)": 0.299, "(110)": 0.297, "(101)": 0.213, "(011)": 0.291, "(111)": 0.286}}, "HSE06": {"rho_lambda_1e-16_ohm_m2": {"xx": 34.2, "xz": 9.57, "yy": 25.1, "zx": 9.57, "zz": 39.1, "mean": 30.4}, "mean_speed_1e5_m_s": 5.51, "ballistic_conductance_1e15_S_m2": {"(001)": 0.219, "(100)": 0.231, "(010)": 0.284, "(110)": 0.281, "(101)": 0.198, "(011)": 0.275, "(111)": 0.27}}, "r²SCAN with spin–orbit coupling": {"rho_lambda_1e-16_ohm_m2": {"xx": 33.3, "xz": 9.4, "yy": 24.1, "zx": 9.4, "zz": 36.9, "mean": 29.1}, "mean_speed_1e5_m_s": 4.56, "ballistic_conductance_1e15_S_m2": {"(001)": 0.231, "(100)": 0.238, "(010)": 0.294, "(110)": 0.292, "(101)": 0.208, "(011)": 0.286, "(111)": 0.281}}}, "at_0_K": {"Hall_coefficient_1e-10_m3_C": {"r²SCAN": {"equal_mean_free_paths": {"xx": -4.04, "xz": 2.01, "yy": -6.35, "zx": 1.28, "zz": -6.3, "mean": -5.56}, "equal_relaxation_times": {"xx": -5.98, "xz": 1.15, "yy": -13.3, "zx": 0.56, "zz": -7.7, "mean": -9.0}}}, "largest_change_of_a_component_with_finer_meshes_and_sheets_in_r²SCAN": {"equal_mean_free_paths": {"1e-10_m3_C": 0.007, "percent_of_the_largest_component": 0.1}, "equal_relaxation_times": {"1e-10_m3_C": 0.02, "percent_of_the_largest_component": 0.1}}}, "copper_calculated_likewise": {"Hall_coefficient_at_295_K_1e-10_m3_C": {"with_the_phonons'_scattering": {"r²SCAN": -0.399, "PBEsol": -0.389, "RPBE": -0.477}, "equal_mean_free_paths": {"r²SCAN": -0.357, "PBEsol": -0.358, "LAK": -0.35, "HSE06": -0.375}, "equal_relaxation_times": {"r²SCAN": -0.452, "PBEsol": -0.453, "LAK": -0.444, "HSE06": -0.472}}, "transverse_magnetoresistance_at_100_T_nm_percent": {"r²SCAN": 0.027, "PBEsol": 0.027, "LAK": 0.027, "HSE06": 0.028}}, "structure_in_r²SCAN": {"conventional_cell": {"lengths_A": [22.6482, 3.9593, 10.2448], "angles_deg": [90.0, 95.48, 90.0]}, "primitive_vectors_A": [[11.3241, -1.9797, 0.0], [11.3241, 1.9797, 0.0], [-0.9781, 0.0, 10.198]], "fractional_sites": [["La", 0.0463, 0.0463, 0.1486], ["La", 0.9537, 0.9537, 0.8514], ["La", 0.1752, 0.1752, 0.5243], ["La", 0.8248, 0.8248, 0.4757], ["La", 0.2752, 0.2752, 0.8332], ["La", 0.7248, 0.7248, 0.1668], ["La", 0.3824, 0.3824, 0.1463], ["La", 0.6176, 0.6176, 0.8537], ["C", 0.1446, 0.1446, 0.0456], ["C", 0.8554, 0.8554, 0.9544], ["C", 0.1898, 0.1898, 0.9758], ["C", 0.8102, 0.8102, 0.0242], ["C", 0.2513, 0.2513, 0.3688], ["C", 0.7487, 0.7487, 0.6312], ["C", 0.2966, 0.2966, 0.2963], ["C", 0.7034, 0.7034, 0.7037], ["C", 0.4762, 0.4762, 0.034], ["C", 0.5238, 0.5238, 0.966], ["Cl", 0.0573, 0.0573, 0.6652], ["Cl", 0.9427, 0.9427, 0.3348], ["Cl", 0.3957, 0.3957, 0.6533], ["Cl", 0.6043, 0.6043, 0.3467]]}, "notes_on_the_results": {"doubts": ["In HSE06 the program warned of a possible lower state, with a gap or unpaired spins, though true metals can get that warning too. None was searched for.", "In r²SCAN its bands' parts of the mean Hall coefficient for equal paths nearly cancel, so unequal scattering could change even its sign."]}, "run_times": ["relaxation of the crystal in our DFT code, with no result as it ran out of memory: 2,324 s on 32 vCPUs (AMD EPYC 9755).", "r²SCAN relaxation of the crystal, with a search for lower electronic states, in our DFT code (22 atoms): 180 s on one H100.", "r²SCAN Fermi sheets at 295 K, with their orbits in a magnetic field, in our DFT code, in which at least one calculation stopped for want of memory: 1,385 s on 16 vCPUs (Intel Xeon).", "r²SCAN Fermi sheets at 295 K, with their orbits in a magnetic field, in our DFT code (22 atoms): 737 s on 16 vCPUs (AMD EPYC 9755).", "r²SCAN Fermi sheets at 0 K, with their orbits in a magnetic field, in our DFT code, 2 runs (22 atoms): 470 to 1,680 s each on 16 vCPUs (AMD EPYC 9755, Intel Xeon).", "PBEsol Fermi sheets at 295 K, with their orbits in a magnetic field, in our DFT code, in which at least one calculation stopped for want of memory: 665 s on 16 vCPUs (Intel Xeon).", "PBEsol Fermi sheets at 295 K, with their orbits in a magnetic field, in our DFT code (22 atoms): 640 s on 16 vCPUs (AMD EPYC 9755).", "LAK Fermi sheets at 295 K, with their orbits in a magnetic field, in our DFT code, in which at least one calculation stopped for want of memory: 630 s on 16 vCPUs (AMD EPYC).", "LAK Fermi sheets at 295 K, with their orbits in a magnetic field, in our DFT code (22 atoms): 649 s on 16 vCPUs (Intel Xeon).", "HSE06 Fermi sheets at 295 K, with their orbits in a magnetic field, in our DFT code, in which at least one calculation stopped for want of memory: 1,813 s on 16 vCPUs (AMD EPYC).", "HSE06 Fermi sheets at 295 K, with their orbits in a magnetic field, in our DFT code (22 atoms): 1,108 s on 16 vCPUs (AMD EPYC 9755).", "r²SCAN with spin–orbit coupling Fermi sheets at 295 K, with their orbits in a magnetic field, in our DFT code, in which at least one calculation stopped for want of memory, 2 runs: 676 to 903 s each on 16 vCPUs (Intel Xeon).", "r²SCAN with spin–orbit coupling Fermi sheets at 295 K, with their orbits in a magnetic field, in our DFT code (22 atoms): 909 s on 32 vCPUs (Intel Xeon).", "r²SCAN Fermi sheets at 295 K, for the sum over their triangles, in our DFT code, in which at least one calculation stopped for want of memory: 263 s on 16 vCPUs (AMD EPYC).", "r²SCAN Fermi sheets at 295 K, for the sum over their triangles, in our DFT code (22 atoms): 1,562 s on 32 vCPUs (AMD EPYC).", "PBEsol Fermi sheets at 295 K, for the sum over their triangles, in our DFT code (22 atoms): 557 s on 16 vCPUs (Intel Xeon).", "PBEsol Fermi sheets at 295 K, for the sum over their triangles, in our DFT code, in which at least one calculation stopped for want of memory: 752 s on 16 vCPUs (Intel Xeon).", "PBEsol Fermi sheets at 295 K, for the sum over their triangles, in our DFT code (22 atoms): 6,283 s on 32 vCPUs (Intel Xeon).", "LAK Fermi sheets at 295 K, for the sum over their triangles, in our DFT code (22 atoms): 817 s on 16 vCPUs (Intel Xeon).", "HSE06 Fermi sheets at 295 K, for the sum over their triangles, in our DFT code (22 atoms): 1,450 s on 16 vCPUs (Intel Xeon).", "r²SCAN with spin–orbit coupling Fermi sheets at 295 K, for the sum over their triangles, in our DFT code, in which at least one calculation stopped for want of memory: 376 s on 16 vCPUs (AMD EPYC).", "r²SCAN with spin–orbit coupling Fermi sheets at 295 K, for the sum over their triangles, in our DFT code (22 atoms): 1,290 s on 32 vCPUs (Intel Xeon)."]}